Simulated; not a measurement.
{"formula": "Ce2HfSe5", "space_group": "Pnma", "property": "electric field gradients and quadrupole couplings", "method": {"name": "r²SCAN", "program": "dft", "known_error": "In our tests on 74 crystals, none a known magnet or with a U, 83 quadrupole couplings lay typically 10% from the measured ones, but small ones can be far off, and in four salts with nearly degenerate d orbitals Fe's Mössbauer splittings were mostly 1.6 to 3 times too large."}, "notes": ["The gradients are for atoms at rest. Vzz is the tensor's principal value of largest size. A coupling is the size of eQVzz/h, for the isotope's tabulated quadrupole moment Q (Stone, IAEA, INDC(NDS)-0833, 2021). A site's number counts its element's sites in the structure's order.", "Spin–orbit coupling is left out, which can move the gradients at and beside Ce and Hf. In our tests it moved some heavy elements' by next to nothing, and Bi's in Bi₂Se₃ by over half.", "The gradients are those of the magnetic state, whose order, uneven filling of the orbitals or slight distortion can give a site a gradient or an asymmetry that the structure's symmetry forbids. Where it makes a site's atoms differ, the largest is given. An NQR line leaves out the hyperfine field of that order, which would split it.", "The remaining notes are on the crystal's structure and ground state.", "r²SCAN leaves the 4f electron of trivalent Ce at the Fermi level, which can make an insulator a metal. A partly filled 4f shell has several states in r²SCAN, and a calculation can end in one that is up to 0.1 eV per atom above the lowest.", "Beside the open 4f shell of trivalent Ce, Eu or Yb, the gap in r²SCAN usually opens at the 4f levels, and was 4 to 8 times too narrow in our tests on five oxides.", "r²SCAN can choose the wrong magnetic order, or give one to a crystal that really has none."], "caution": "Some of these results are doubtful; see the notes after them.", "structure": {"cell": {"a": 12.106, "b": 8.416, "c": 7.745}, "sites": [["Ce", "8d", 0.1753, 0.0009, 0.0409], ["Hf", "4c", 0.4924, 0.25, 0.0747], ["Se", "4c", 0.2063, 0.25, 0.3277], ["Se", "4c", 0.3148, 0.25, 0.8502], ["Se", "4c", 0.4941, 0.25, 0.4439], ["Se", "8d", 0.0808, 0.0362, 0.6696]], "relaxed_in": "r²SCAN", "starting_structure": "a calculated one from the Materials Project"}, "values": {"sites": {"Ce": {"Vzz_1e21_V_per_m2": null}, "Hf": {"Vzz_1e21_V_per_m2": 11.3, "asymmetry": 0.98, "isotope": "177Hf", "quadrupole_coupling_size_MHz": 922, "highest_NQR_line_MHz": 177}, "Se1": {"Vzz_1e21_V_per_m2": -3.08, "asymmetry": 0.94}, "Se2": {"Vzz_1e21_V_per_m2": 2.52, "asymmetry": 0.59}, "Se3": {"Vzz_1e21_V_per_m2": 2.9, "asymmetry": 0.95}, "Se4": {"Vzz_1e21_V_per_m2": 4.55, "asymmetry": 0.77}}}, "ground_state": {"method": "r²SCAN", "program": "dft", "energy_above_hull_meV_per_atom": 0, "magnetic_order": "ferromagnetic", "kind_of_order_is_decided_in_this_method": false}, "notes_on_the_results": {"notes": ["In 10²¹ V/m², Vzz comes out as +5.58 (asymmetry 0.16) at Ce. That isn't given as a value, since the f shell may be partly filled, and this calculation can't be relied on for which of its orbitals are filled.", "Where the asymmetry is near 1, Vzz's sign and axis say little.", "The remaining notes are on the crystal's structure and ground state.", "The magnetic order is undecided, since the lowest states are too close to rank with confidence.", "The gap depends on the order: in r²SCAN and on the same k-points, another state, with a net moment of 1.0 μB per formula unit, has a gap that is 0.07 eV wider."]}, "run_times": {"this_property": ["r²SCAN single point with electric field gradients, with its SCF unconverged, 2 runs (32 atoms, 64 k-points, spin-polarised): 24 to 33 min each on 16 vCPUs (Intel Xeon).", "r²SCAN single point with electric field gradients (32 atoms, 64 k-points, spin-polarised): 34 min on 32 vCPUs (Intel Xeon).", "Together these used 33 vCPU-hours."]}}